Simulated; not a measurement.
{"formula": "Ag2CO3", "space_group": "C2/c", "property": "relaxed structure and formation energy", "method": {"name": "r²SCAN+rVV10", "program": "dft", "known_error": "On layered crystals in our tests, it missed measured formation enthalpies by 0.08 eV per atom and volumes by 1.9% on average. Its competing phases and elements may have used any of our builds. Put on one zero, their energies agreed within 0.13 meV per atom in nine of ten, but about one magnetic run in fifty ended in another state."}, "notes": ["The hull is built from a list of measured and predicted phases of these elements, in the same method. Most of those were relaxed by a learned potential and then loosely by DFT, which in a few left the potential's cell as it was.", "In our tests the cohesive energies of 22 transition metals missed by 0.4 eV per atom on average, and a compound carries its elements' errors in proportion.", "A label such as O1 counts that element's sites, in the structure's order.", "The formation energy is relative to fcc Ag, graphite and O₂ molecules.", "r²SCAN+rVV10 puts Cu's and Ag's filled d levels too high, so such a compound's gap is typically 0.8 to 1.5 eV too narrow, and can close."], "structure": {"cell": {"a": 8.411, "b": 5.643, "c": 6.33, "beta": 100.13}, "sites": [["Ag", "8f", 0.1642, 0.0366, 0.4438], ["C", "4e", 0, 0.5168, 0.25], ["O", "4e", 0, 0.2879, 0.25], ["O", "8f", 0.1277, 0.3697, 0.8346]], "relaxed_in": "r²SCAN+rVV10", "before_relaxation": {"source": "a calculated one from the Alexandria database", "space_group": "C2/c", "cell": {"a": 10.075, "b": 5.648, "c": 6.698, "beta": 111.71}, "sites": [["Ag", "8f", 0.1795, 0.0364, 0.4242], ["C", "4e", 0, 0.5045, 0.25], ["O", "4e", 0, 0.272, 0.25], ["O", "8f", 0.1163, 0.3808, 0.8539]]}}, "values": {"formation_energy_eV_per_atom": -0.847, "energy_above_hull_meV_per_atom": 27, "cohesive_energy_eV_per_atom": 4.61, "band_gap_eV": 0.91, "gap_is_direct": false, "least_direct_gap_eV": 1.75, "density_g_per_cm3": 6.19, "volume_Å3_per_atom": 12.32, "magnetic_order": "none", "dimensions_of_bonding": 3, "is_polar": false, "nearest_neighbours_Å": {"C–O": 1.28, "Ag–O": 2.2}, "neighbours": {"Ag": "4 O (3 at 2.20 to 2.40 and 1 at 2.74 Å) and 4 Ag (1 at 2.83, 1 at 3.00 and 2 at 3.19 Å) [2 more O at 3.16 Å]", "C": "3 O (2 at 1.28 and 1 at 1.29 Å)", "O1": "1 C at 1.29 Å and 2 Ag at 2.20 Å", "O2": "1 C at 1.28 Å and 3 Ag (1 at 2.25, 1 at 2.40 and 1 at 2.74 Å)"}, "lowest_mixture_of_other_formulas": [{"formula": "AgCO3", "space_group": "C2/c", "share_of_atoms": 0.833, "formation_energy_eV_per_atom": -0.947, "structure_is_from": "the Materials Project"}, {"formula": "Ag", "share_of_atoms": 0.167}], "energy_above_that_mixture_meV_per_atom": -58}, "measured": ["Measured on Ag2CO3 (monoclinic, P21/m): band gap 2.5 eV.", "Measured on Ag2CO3 (P21/m): density 6.08 g/cm³ (298 K).", "Measured on Ag2CO3 (P21/m): density 6.077 g/cm³ (given as specific gravity).", "Measured on Ag2CO3 (P21/m): density 6077 kg/m³, or 6.077 g/cm³ (298 K).", "Measured on Ag2CO3 (P21/m): formation enthalpy -119.5 kcal/mol, or -0.8637 eV/atom (298 K).", "Measured on Ag2CO3 (P21/m): formation enthalpy -506 kJ/mol (298 K).", "Measured on Ag2CO3 (P21/m): formation enthalpy -505.8 kJ/mol, or -0.8737 eV/atom (298 K).", "Measured on Ag2CO3 (P21/m): volume 12.57 Å³/atom (diffraction)."], "notes_on_the_results": {"notes": ["DFT reaches this structure both by itself and after a learned potential has taken the relaxation's first steps. No distortion of lower symmetry was looked for, except any that an order of spins or orbitals brings, so the crystal may be unstable against one.", "Through its 4 O, Ag shares an edge with 1 Ag, and corners with 5 Ag (Ag–O–Ag 79 to 108°) and 4 C. Through its 3 O, C shares corners with 8 Ag.", "The crystal's strongest bonds, judged by their lengths, formed layers before its relaxation, and now form a three-dimensional network. A bond that joins them, Ag–Ag, has shortened from 4.12 to 3.00 Å.", "The crystal lies 27 meV per atom above another structure of this formula, a measured one (COD 1007035) in space group P2_1/m. That structure has a formation energy of −0.874 eV per atom and 12.1 Å³ per atom, and is listed with 12 atoms in its primitive cell. On its own mesh of k-points, that structure's gap is 0.8 eV in r²SCAN+rVV10 (a full calculation, which looks between those k-points, may find it up to 1 eV narrower, or closed).", "No lower state came from starting with parallel or opposed spins.", "The band gap is indirect, from the zone-boundary point k = (0.5, 0.5, −0.5) to Γ. The least direct gap lies at a point near k = (0, 0.18, 0). Here k is in the reciprocal axes of the conventional cell."]}, "run_times": {"relaxation_and_ground_state": ["The learned potential PET-MAD, first guess at the structure, which DFT may not use (12 atoms): 16 s on 4 vCPUs (AMD EPYC).", "r²SCAN+rVV10 single point, 4 runs (12 atoms): from 7 s (84 k-points, light settings) to 14 s (84 k-points, spin-polarised, light settings) on 4 vCPUs (AMD EPYC), summing to 43 s.", "r²SCAN+rVV10 single point, 2 runs (12 atoms, 288 k-points): 6 to 7 s each on 16 vCPUs (AMD EPYC).", "r²SCAN+rVV10 relaxation, 3 runs (12 atoms): from 5 s (64 k-points, 2 steps) to 12 s (128 k-points, 10 steps) on 16 vCPUs (AMD EPYC), summing to 25 s.", "r²SCAN+rVV10 single point with band energies, 2 runs (12 atoms, 144 k-points): 7 s (bands at 268 k-points) and 8 s (bands at 58 k-points) on 16 vCPUs (AMD EPYC).", "r²SCAN+rVV10 single point with band energies (12 atoms, 144 k-points, bands at 15 k-points): 11 s on 4 vCPUs (AMD EPYC).", "Together these used 19 vCPU-minutes."]}}